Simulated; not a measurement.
{"formula": "FeSi", "space_group": "P2_13", "property": "the paramagnet's gap, local moments and mass enhancement, from its d electrons' repulsion", "method": {"name": "DFT+DMFT, starting from the crystal as relaxed in r²SCAN", "program": "w2dynamics 1.1.5; Quantum ESPRESSO 7.5; TRIQS 4.0.2", "settings": {"double_counting": "fixed", "kelvin": 600, "anion_u": true}, "run_in": "r²SCAN+DMFT at 600 K with a fixed double counting", "by_quantity": ["band gap: r²SCAN+DMFT at 600 K with a fixed double counting, paramagnetic"], "in_general": "Dynamical mean-field theory solves open d shells' density–density repulsion by quantum Monte Carlo, without magnetic order, spin–orbit coupling or correlations between atoms. It starts from DFT, with a fixed U lowering anions' p levels. U is from linear response (±0.5 eV), and J 70% of the atom's. Gaps are mostly within 1 eV of measurement (Fe₂O₃'s is nearly doubled), γ within about threefold. Some Mott insulators stay metallic. Its bands are r²SCAN's, or PBEsol's if that loop fails, lets a d count run away or loses a high spin. In our tests, whose pseudopotentials kept their model core charges, its gaps on r²SCAN's and PBEsol's bands differed by up to about 0.8 eV, either way. On r²SCAN's bands with those pseudopotentials, over a third of the high-spin oxides of Mn, Fe and Co didn't settle, and so got no values. On PBEsol's, the fluoride MnF₂'s gap is 2 to 4 eV too narrow. Quantum ESPRESSO gives the bands and U. TRIQS gives the orbitals and lattice sums, and w2dynamics the Monte Carlo, which TRIQS repeats. Our own scripts run the loop, fit the self-energy, and derive gaps, masses and γ.", "caveats": ["Hund's coupling, the double counting and the use of a U on anions were chosen here to suit measured gaps, masses and heat capacities, perhaps including this crystal's."]}, "caution": "Some of these results are doubtful; see the notes after them.", "values": {"paramagnet's_state_by_DMFT_(insulator_semimetal_bad_metal_damped_metal_or_Fermi_liquid)": "semimetal", "paramagnet's_gap_by_DMFT_in_eV": 0, "magnetic_ions'_share_of_the_states_at_the_poorer_edge_of_the_gap_by_DMFT_taken_as_0_if_there_is_no_gap_or_a_wide_band_sets_it_in_%": 0, "mass_enhancement_by_DMFT": null, "electronic_heat_capacity_coefficient_γ_by_DMFT_per_formula_unit_in_mJ/(mol_K²)": null, "paramagnet's_largest_lasting_local_moment_along_one_axis_by_DMFT_in_μB": 0.2, "largest_instantaneous_local_moment_along_one_axis_by_DMFT_in_μB": 1.61}, "structure": {"cell": {"a": 4.445}, "sites": [["Fe", "4a", 0.1109, 0.1109, 0.1109], ["Si", "4a", 0.4052, 0.4052, 0.4052]], "relaxed_in": "r²SCAN", "starting_structure": "a calculated one from the Materials Project"}, "notes_on_the_results": {"notes": ["DFT+DMFT of the paramagnet at 600 K, by w2dynamics and TRIQS on Quantum ESPRESSO's r²SCAN bands without spin (with a GGA's pseudopotentials, remade without their model core charges). The d shells have U from linear response in PBEsol and J at 70% of the free atom's: 7.1 and 0.82 eV for Fe. The double counting is fixed at the bands' own d counts, which holds the shells near those, in place of the density's feedback.", "The paramagnet has no gap. Within a few kT of the Fermi level it has 0.68 states per eV per atom, where the bands have a gap of 0.2 eV. That is a semimetal, or a gap too narrow to survive at 600 K, so no mass is given. A gap under 0.2 eV counts as none here.", "The atoms were relaxed with an ordered moment of 1.5 μB on Fe. If the functional has overstated that, the bonds are probably too long, which makes the correlation here too strong.", "Fe's d shell holds 7.25 electrons with its share of the bonds (7.23 in the bands), and that number fluctuates by ±0.84. Electrons in each orbital, lowest level first: 1.67; 1.61 × 2; 1.18 × 2.", "Fe's moment is 1.61 μB at any instant, as a root mean square along one axis, and 0.21 μB of that lasts rather than being screened. Independent electrons with these occupations would have 1.37 μB at any instant. Its d states peak at about −0.4 eV from the Fermi level. Peaks that lie over 1 eV away are rough, and may merge. A broad band may give none, though it holds many states. A lasting moment is the square root of the spin's correlation over an imaginary time of ħ/2kT. In a Fermi liquid it shrinks on cooling, and under about 0.15 μB it can't be told from zero."], "on_the_method": {"caveats": ["The paramagnet has no gap. Within a few kT of the Fermi level it has 0.68 states per eV per atom, where the bands have a gap of 0.2 eV. That is a semimetal, or a gap too narrow to survive at 600 K, so no mass is given."]}}, "run_times": {"this_calculation": ["Quantum ESPRESSO, DFPT@PBEsol linear-response Hubbard U with its ground state (8 atoms, 1 perturbed atom, coarse k- and q-meshes): 4.6 min on 16 vCPUs (AMD EPYC)."]}}